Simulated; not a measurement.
{"formula": "K6AtCl5", "space_group": "C2/m", "property": "electric field gradients and quadrupole couplings", "method": {"name": "r²SCAN+rVV10", "program": "dft", "known_error": "In our tests on 74 crystals, 83 quadrupole couplings of various elements lay typically 10% from the measured ones, and within 25% four times in five, though small ones can be far off."}, "notes": ["The gradients are for atoms at rest. Vzz is the tensor's principal value of largest size. A coupling is the size of eQVzz/h, for the isotope's tabulated quadrupole moment Q (Stone, IAEA, INDC(NDS)-0833, 2021). A site's number counts its element's sites in the structure's order.", "Spin–orbit coupling is left out, which can move the gradients at and beside At. In our tests it moved some heavy elements' by next to nothing, and Bi's in Bi₂Se₃ by over half.", "We haven't compared a gradient at At with measurement, so the known error doesn't cover it.", "The remaining notes are on the crystal's structure and ground state.", "Nearly all the compounds of At from which the hull is built are copies of like elements' compounds, so a missing competing phase is likelier than usual.", "Spin–orbit coupling, left out unless a result names it, is strong in At. In our r²SCAN tests it raised four astatides' formation energies by 0.2 eV per At atom, lowered KAtF₄'s by as much, and narrowed the astatides' gaps by up to 0.9 eV.", "The gap in r²SCAN+rVV10 is typically 20 to 30% too narrow, by our tests.", "With spin–orbit coupling a gap in r²SCAN+rVV10 is usually too narrow, so it needn't be nearer the real one than the gap without."], "structure": {"cell": {"a": 7.865, "b": 13.596, "c": 7.845, "beta": 109.67}, "sites": [["K", "4i", 0.2683, 0, 0.7374], ["K", "8j", 0.2336, 0.321, 0.74], ["At", "2a", 0, 0, 0], ["Cl", "2d", 0, 0.5, 0.5], ["Cl", "4g", 0, 0.333, 0], ["Cl", "4h", 0, 0.1613, 0.5]], "relaxed_in": "r²SCAN+rVV10", "starting_structure": "a guess, made by putting other elements into another crystal's structure, with its cell estimated from like compounds, by learned potentials and a fit to DFT's volumes"}, "values": {"sites": {"K1": {"Vzz_1e21_V_per_m2": -0.76, "asymmetry": 0.5, "isotope": "39K", "quadrupole_coupling_size_MHz": 1.11, "highest_NQR_line_MHz": 0.579}, "K2": {"Vzz_1e21_V_per_m2": -0.81, "asymmetry": 0.22, "isotope": "39K", "quadrupole_coupling_size_MHz": 1.18, "highest_NQR_line_MHz": 0.594}, "At": {"Vzz_1e21_V_per_m2": -2.01, "asymmetry": 0.19}, "Cl1": {"Vzz_1e21_V_per_m2": 1.46, "asymmetry": 0.23, "Vzz_axis": "along b", "isotope": "35Cl", "quadrupole_coupling_size_MHz": 2.89, "highest_NQR_line_MHz": 1.46}, "Cl2": {"Vzz_1e21_V_per_m2": 0.85, "asymmetry": 0.09, "Vzz_axis": "at 51° to its shortest bond (to K)", "isotope": "35Cl", "quadrupole_coupling_size_MHz": 1.68, "highest_NQR_line_MHz": 0.842}, "Cl3": {"Vzz_1e21_V_per_m2": 0.87, "asymmetry": 0.33, "Vzz_axis": "along a", "isotope": "35Cl", "quadrupole_coupling_size_MHz": 1.71, "highest_NQR_line_MHz": 0.871}}}, "ground_state": {"method": "r²SCAN+rVV10", "program": "dft", "energy_above_hull_meV_per_atom": 26, "magnetic_order": "none"}, "notes_on_the_results": {"notes": ["By Löwdin's projections, Cl1's p orbital along the axis of Vzz holds 1.93 electrons, and the two across it 1.94 each on average; Cl2's p orbital along the axis of Vzz holds 1.93 electrons, and the two across it 1.94 each on average; Cl3's p orbital along the axis of Vzz holds 1.93 electrons, and the two across it 1.94 each on average. These counts move charge from anions to cations, so they compare only between sites with like neighbours, and to about 0.03 electron. In our tests an imbalance of under 0.2 electron followed the gradient poorly."]}, "run_times": {"this_property": ["r²SCAN+rVV10 single point with electric field gradients (12 atoms, 96 k-points): 7 s on 16 vCPUs (AMD EPYC).", "r²SCAN+rVV10 single point (12 atoms, 96 k-points): 15 s on 16 vCPUs (Intel Xeon).", "Together these used 5.9 vCPU-minutes."]}}